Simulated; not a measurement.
{"material": "amorphous Hf₅₆Ta₂₀Si₁₄La₁₀ oxide", "family": "amorphous high-κ oxides", "design": {"base": "Hf", "second": "La", "second_percent": 10, "third": "Si", "third_percent": 14, "fourth": "Ta", "fourth_percent": 20, "nitrogen": 0}, "nominal_atomic_percent": {"Hf": 18.36, "La": 3.28, "O": 67.21, "Si": 4.59, "Ta": 6.56}, "method": "One cell of this glass, which learned potentials quenched from the melt and DFT then relaxed. One cell's values scatter about the glass's. Springs kept the hot anions from pairing. So fast a quench leaves more disorder than a real glass has, and the composition may really crystallise or unmix. VASP then calculated the cells in r²SCAN+rVV10 at one k-point, without spin. A cell counts as relaxed if no force is over 0.15 eV/Å. A learned potential proposes how the ions follow a strain or a field, and directions in which it slides are pinned. That can leave one cell's modulus a fifth too high. The moduli are Voigt's averages, an upper bound. Neighbours are counted within 1.32 times the cation's usual distance to its three nearest anions, and their means are over the cations. The mean bond length averages each kind of bond's median. The formation energy is from the elements' crystals and molecules, whose runs had their own cutoff and k-meshes, with no correction. The electrons' responses are plain r²SCAN's. The spectrum is of independent electrons on a finer mesh, with the empty bands raised by HSE06's shift. Tauc's line is fitted where α is 30,000 to 200,000 per cm, and no gap is given where it ends well below the cells' lowest transitions. The index is at 633 nm, from ε∞ in a finite field, with that spectrum's dispersion.", "check_against_measurements": {"summary": "Against measurements on dense films and bulk glasses of oxides and oxynitrides, this method's mean error, and its root-mean-square error in a change, were: density 1% low and 5% (45 cases); Young's modulus 18% low and 21% (29 cases); index 1% high and 3% (34 cases); dielectric constant κ 3% low and 37% (76 cases); Tauc gap 13% low and 23% (31 cases, and 1 with no value). Over amorphous materials of all sorts, they were 1% high and 2% for 50 bond lengths, and 1% high and 13% for 53 coordination numbers. No formation energy or thermal conductivity was compared.", "properties": {"density": {"bar": "met", "least_change_taken_as_resolved": "12%"}, "Young's modulus": {"bar": "missed, with an error in a change of 21% (23% among films), against a bar of 11% and 64% for predicting no change", "least_change_taken_as_resolved": "26%"}, "refractive index": {"bar": "missed, with an error in a change of 4.1% among films, against a bar of 3.5% and 19% for predicting no change", "least_change_taken_as_resolved": "7%"}, "dielectric constant κ": {"bar": "missed, with an error in a change of 37% (45% among films), against a bar of 15% and 90% for predicting no change", "least_change_taken_as_resolved": "57%"}, "Tauc gap": {"bar": "missed, with an error in a change of 23%, against a bar of 9% and 39% for predicting no change", "least_change_taken_as_resolved": "26%"}, "mean bond length": {"bar": "missed, with an error in a change of 2.7% among films, against a bar of 2% and 22% for predicting no change", "least_change_taken_as_resolved": "4%"}, "mean coordination number": {"bar": "missed, with an error in a change of 13% (15% among films), against a bar of 10% and 69% for predicting no change", "least_change_taken_as_resolved": "17%"}}}, "atoms_in_the_cell": {"Hf": 19, "La": 4, "O": 67, "Si": 4, "Ta": 6}, "density_g_per_cm3": 7.825, "youngs_modulus_gpa": 113.031, "mean_coordination": 6.03, "mean_bond_length_angstrom": 2.102, "formation_energy_ev_per_atom": -3.521, "static_dielectric_constant": 16.758, "refractive_index": 2.003, "tauc_gap_ev": 5.239, "bulk_modulus_gpa": 99.714, "shear_modulus_gpa": 43.106, "electronic_dielectric_constant": 3.895, "hse06_gap_between_levels_at_gamma_ev": 4.87, "failures": [], "structure_from_the_learned_potential": {"cubic_cell_side_angstrom": 10.994, "positions_angstrom": {"Hf": [[2.046, 0.083, 10.802], [8.292, 2.139, 0.379], [7.011, 3.29, 8.612], [0.879, 7.127, 5.548], [2.019, 8.446, 2.46], [5.057, 0.359, 7.108], [2.234, 2.695, 6.336], [9.922, 1.409, 7.536], [4.963, 1.504, 10.411], [10.546, 4.737, 7.82], [0.717, 2.66, 0.853], [10.241, 9.721, 5.035], [4.147, 8.588, 5.312], [0.31, 3.799, 4.075], [5.848, 3.655, 1.908], [9.181, 1.402, 3.517], [7.694, 10.725, 9.295], [8.309, 7.41, 1.761], [5.638, 9.544, 0.905]], "La": [[7.781, 7.006, 5.502], [10.332, 8.283, 8.553], [3.545, 1.05, 3.254], [4.012, 5.696, 7.59]], "O": [[10.024, 8.368, 1.49], [8.802, 0.638, 1.582], [4.177, 3.257, 9.607], [4.599, 2.261, 1.258], [6.694, 0.5, 0.047], [7.349, 0.857, 4.069], [8.512, 6.649, 3.467], [8.292, 2.659, 6.948], [10.232, 10.596, 3.166], [5.595, 7.553, 6.623], [6.491, 9.141, 10.07], [5.991, 5.38, 2.991], [6.613, 3.164, 10.705], [10.536, 5.825, 9.653], [3.996, 3.865, 5.914], [9.253, 3.28, 4.522], [1.009, 1.189, 7.274], [4.964, 7.012, 9.196], [0.447, 3.705, 6.139], [1.345, 4.238, 2.215], [6.137, 1.349, 8.64], [8.587, 1.598, 9.375], [2.894, 7.097, 5.793], [3.025, 6.547, 2.951], [9.836, 3.604, 0.215], [8.228, 9.318, 4.776], [9.028, 5.077, 6.409], [0.614, 8.484, 3.981], [7.649, 2.872, 2.157], [7.996, 7.499, 8.219], [0.44, 5.72, 4.319], [8.54, 5.904, 0.472], [9.162, 9.827, 10.502], [2.082, 1.375, 1.535], [1.552, 7.028, 0.901], [8.542, 4.514, 9.109], [6.256, 7.445, 1.155], [3.697, 9.535, 7.085], [6.809, 4.152, 5.262], [9.983, 7.955, 6.121], [3.198, 0.874, 6.099], [5.078, 2.928, 3.704], [4.304, 5.273, 1.102], [1.384, 9.974, 9.169], [9.341, 10.509, 7.948], [10.646, 2.453, 2.587], [5.346, 10.693, 2.57], [4.027, 10.779, 0.138], [1.932, 2.632, 4.372], [3.613, 0.583, 8.678], [2.212, 3.942, 8.097], [1.194, 9.802, 1.176], [0.676, 6.424, 7.437], [5.713, 1.951, 6.12], [6.483, 9.961, 7.738], [1.858, 1.998, 10.041], [3.064, 9.497, 3.865], [5.995, 4.633, 7.773], [7.42, 9.343, 2.144], [5.567, 7.964, 3.899], [1.946, 4.317, 10.753], [5.439, 10.266, 5.281], [0.94, 9.543, 6.468], [10.96, 0.796, 0.197], [3.982, 8.442, 1.512], [10.655, 2.957, 8.552], [9.919, 0.751, 5.453]], "Si": [[9.361, 5.019, 10.435], [8.317, 3.772, 5.746], [2.588, 3.362, 9.559], [5.392, 3.264, 5.268]], "Ta": [[4.986, 6.833, 2.405], [2.132, 10.613, 7.504], [6.246, 8.077, 8.417], [10.12, 10.228, 1.147], [6.721, 10.155, 3.84], [2.418, 5.493, 1.315]]}}, "structure_relaxed_by_dft": {"cubic_cell_side_angstrom": 10.967, "positions_angstrom": {"Hf": [[2.038, 0.074, 10.774], [8.261, 2.11, 0.372], [6.966, 3.288, 8.585], [0.876, 7.114, 5.531], [2.003, 8.41, 2.451], [5.046, 0.361, 7.104], [2.217, 2.69, 6.311], [9.899, 1.422, 7.52], [4.948, 1.489, 10.395], [10.528, 4.727, 7.798], [0.71, 2.664, 0.832], [10.221, 9.715, 5.032], [4.142, 8.581, 5.29], [0.299, 3.779, 4.054], [5.847, 3.641, 1.902], [9.149, 1.408, 3.499], [7.684, 10.693, 9.253], [8.304, 7.387, 1.773], [5.629, 9.528, 0.906]], "La": [[7.767, 7.0, 5.509], [10.328, 8.266, 8.532], [3.519, 1.038, 3.232], [3.968, 5.707, 7.564]], "O": [[10.022, 8.333, 1.5], [8.771, 0.615, 1.585], [4.184, 3.232, 9.545], [4.576, 2.261, 1.255], [6.684, 0.501, 0.055], [7.326, 0.866, 4.079], [8.526, 6.633, 3.479], [8.275, 2.669, 6.929], [10.22, 10.574, 3.161], [5.571, 7.538, 6.609], [6.466, 9.135, 10.04], [6.024, 5.37, 2.971], [6.59, 3.151, 10.682], [10.501, 5.819, 9.635], [3.972, 3.869, 5.888], [9.217, 3.284, 4.494], [1.004, 1.184, 7.253], [4.904, 7.012, 9.185], [0.41, 3.663, 6.123], [1.335, 4.217, 2.205], [6.13, 1.322, 8.631], [8.567, 1.594, 9.341], [2.891, 7.095, 5.767], [3.021, 6.529, 2.945], [9.802, 3.592, 0.212], [8.211, 9.311, 4.789], [9.016, 5.084, 6.388], [0.615, 8.469, 3.973], [7.643, 2.844, 2.157], [7.987, 7.487, 8.22], [0.478, 5.693, 4.303], [8.496, 5.88, 0.479], [9.136, 9.788, 10.47], [2.055, 1.364, 1.526], [1.549, 7.014, 0.883], [8.508, 4.497, 9.083], [6.25, 7.438, 1.145], [3.694, 9.518, 7.066], [6.786, 4.172, 5.252], [9.966, 7.934, 6.109], [3.196, 0.884, 6.117], [5.075, 2.922, 3.698], [4.308, 5.25, 1.105], [1.365, 9.934, 9.152], [9.313, 10.48, 7.908], [10.613, 2.445, 2.561], [5.349, 10.676, 2.562], [4.013, 10.749, 0.167], [1.921, 2.61, 4.354], [3.605, 0.554, 8.69], [2.196, 3.933, 8.064], [1.194, 9.772, 1.172], [0.703, 6.397, 7.419], [5.709, 1.973, 6.145], [6.461, 9.921, 7.71], [1.864, 1.985, 10.013], [3.056, 9.485, 3.842], [5.973, 4.653, 7.739], [7.419, 9.317, 2.15], [5.567, 7.953, 3.888], [1.962, 4.308, 10.712], [5.409, 10.271, 5.272], [0.941, 9.504, 6.45], [10.926, 0.789, 0.18], [3.975, 8.414, 1.513], [10.642, 2.954, 8.554], [9.91, 0.768, 5.437]], "Si": [[9.324, 5.003, 10.41], [8.295, 3.78, 5.726], [2.591, 3.347, 9.521], [5.379, 3.27, 5.263]], "Ta": [[4.981, 6.803, 2.387], [2.122, 10.585, 7.492], [6.223, 8.048, 8.408], [10.103, 10.201, 1.151], [6.708, 10.132, 3.843], [2.41, 5.473, 1.312]]}}, "run_times": ["melt and quench on the learned potential PET-MAD-S 1.6 (with VASP's single points, to correct its pressure), 6 runs (100 to 104 atoms): 5,978 to 9,154 s each on 4 vCPUs (AMD EPYC, Intel Xeon).", "r²SCAN+rVV10 relaxation in VASP, 6 runs (100 to 104 atoms): 445 to 3,060 s each on 16 vCPUs (AMD EPYC, Intel Xeon).", "r²SCAN response to a field in VASP, 4 runs (100 to 101 atoms): 1,801 to 4,410 s each on 16 vCPUs (AMD EPYC, Intel Xeon).", "r²SCAN+rVV10 force constants in VASP, 4 runs (100 to 101 atoms): 1,037 to 1,229 s each on 16 vCPUs (AMD EPYC, Intel Xeon).", "r²SCAN+rVV10 elastic constants in VASP, 6 runs (100 to 104 atoms): 1,307 to 2,893 s each on 16 vCPUs (AMD EPYC).", "HSE06 levels in VASP, 4 runs (100 to 101 atoms): 357 to 463 s each on 16 vCPUs (AMD EPYC).", "r²SCAN optical spectrum in VASP, 4 runs (100 to 101 atoms): 870 to 1,118 s each on 16 vCPUs (AMD EPYC, Intel Xeon)."]}